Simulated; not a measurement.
{"formula": "KVSe2", "space_group": "R-3m", "property": "effective masses", "method": {"name": "r²SCAN without spin–orbit coupling or phonons, as the bare bands' conductivity masses, averaged over each edge's carriers at 300 K", "program": "The DFT code and BoltzTraP2 26.3.1", "known_error": "We have no test on magnets, whose masses depend strongly on the functional."}, "notes": ["A carrier's mass is the harmonic mean over directions.", "The distance to the next band is the least at one k-point, among the states within 0.1 eV of the edge.", "A density-of-states mass is that of one band with both spins which would hold as many carriers.", "The moments are held in their order, which a real crystal may have lost at 300 K. Another order, even of nearly the same energy, can halve or double a heavy mass.", "Values are capped at 50 mₑ. A heavier mass is only rough, and the interpolation's noise can make it far too light.", "Coordinates of k are in the reciprocal axes of the conventional cell.", "The remaining notes are on the crystal's structure and ground state.", "r²SCAN can choose the wrong magnetic order, or give one to a crystal that really has none."], "caution": "Some of these results are doubtful; see the notes after them.", "structure": {"cell": {"a": 3.865, "c": 22.21}, "sites": [["K", "3a", 0, 0, 0], ["V", "3b", 0, 0, 0.5], ["Se", "6c", 0, 0, 0.2283]], "relaxed_in": "r²SCAN", "starting_structure": "a calculated one from the Alexandria database"}, "values": {"electron_mass_mₑ": 3.0, "electron_masses_by_direction_mₑ": {"in the ab plane": 2.0, "along c": "over 50"}, "electron_density_of_states_mass_mₑ": 4.9, "effective_density_of_conduction_states_at_300_K_per_cm3": 2.8e+20, "conduction_bottom_at": "near k = (0.33, 0.33, 0)", "distance_to_the_next_conduction_band_of_its_spin_eV": 1.44, "distance_to_the_conduction_bottom_of_the_other_spin_eV": 1.0, "hole_mass_mₑ": 2.2, "hole_masses_by_direction_mₑ": {"in the ab plane": 1.8, "along c": 4.6}, "hole_density_of_states_mass_mₑ": 4.4, "effective_density_of_valence_states_at_300_K_per_cm3": 2.3e+20, "valence_top_at": "near k = (0.16, 0.16, 0)", "distance_to_the_next_valence_band_of_its_spin_eV": 0.38, "distance_to_the_valence_top_of_the_other_spin_eV": 0.31}, "ground_state": {"method": "r²SCAN", "program": "dft", "energy_above_hull_meV_per_atom": 32, "magnetic_order": "ferromagnetic", "kind_of_order_is_decided_in_this_method": false}, "notes_on_the_results": {"notes": ["Electrons, whose edge lies at a point near k = (0.33, 0.33, 0): 1.99 mₑ in the ab plane and 420 along c, with a harmonic mean of 2.97. Their density-of-states mass, that of one band with both spins which would hold as many carriers as all their valleys do, is 4.95 mₑ. At the edge's own wavevector, the next band of its spin lies 1.77 eV higher. Among the states within 0.1 eV of the edge, that vertical distance falls to about 1.44 eV. The other spin's edge lies about 1.00 eV higher.", "HSE06 puts the valence top at Γ, so the holes' masses may differ from these.", "The gap of these bands, 0.25 eV, is well under HSE06's, 1.58, but HSE06 can overstate the gaps of such compounds, so either may be the nearer.", "The real crystal may be a metal, without these band edges.", "The remaining notes are on the crystal's structure and ground state.", "Learned potentials relaxed some other structures of this formula and put them higher, and DFT didn't calculate them, so one may still be lower.", "The magnetic order is undecided, since the lowest states are too close to rank with confidence.", "The gap depends on the order: in r²SCAN and on the same k-points, another state, with opposed spins and no net moment, has a gap that is 0.05 eV wider.", "Calculated moments can open a gap as narrow as this crystal's in one that is really a metal, as r²SCAN's do in TaSe₂, though a real gap may also be wider."]}, "run_times": {"this_property": ["r²SCAN single point with band energies, 2 runs (4 atoms, 400 k-points, spin-polarised): 8 s (bands at 2 k-points) and 27 s (bands at 66 k-points) on 4 vCPUs (Intel Xeon).", "r²SCAN single point with band energies, 4 runs (4 atoms, 400 k-points, spin-polarised): from 8 s to 18 s (both of those: bands at 320 k-points) on 16 vCPUs (Intel Xeon), summing to 48 s.", "BoltzTraP2, band interpolation and Boltzmann transport (4 atoms, 5 bands, 577 irreducible k-points): 10 s on 4 vCPUs (AMD EPYC).", "Together these used 16 vCPU-minutes."]}}